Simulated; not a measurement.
{"formula": "Ra2UPuO6", "space_group": "Fm-3m", "property": "relaxed structure and formation energy", "method": {"name": "r²SCAN+U (U = 1 eV on uranium)", "program": "dft", "known_error": "On oxides and halides of Ce and uranium in our tests, it missed measured formation enthalpies by 0.04 eV per atom on average."}, "notes": ["DFT took every step of the relaxation. No distortion of lower symmetry was looked for, except any that an order of spins or orbitals brings, so the crystal may be unstable against one.", "The values with spin–orbit coupling rest on a further run, with no atom moved and the spins started along c. All the others leave it out.", "The hull is built from a list of measured and predicted phases of these elements, in the same method. Most of those were relaxed by a learned potential and then loosely by DFT, which in a few left the potential's cell as it was.", "The energies of the metals with a U, and of O₂, F₂ and Cl₂, each have a shift that is fitted to measured formation enthalpies.", "The density takes Pu's mass number as 244.", "Our list of phases has no other structure of this formula, so none was compared.", "Nearly all the compounds of Ra from which the hull is built are copies of like elements' compounds, so a missing competing phase is likelier than usual.", "A partly filled 5f shell has several states in r²SCAN, and a calculation can end in one that is up to 0.1 eV per atom above the lowest, with another gap and another ranking of the magnetic orders.", "The moments on uranium and plutonium are the spins alone, without the orbital moment, which opposes the spin and is usually as large or larger. The real moments on uranium and plutonium, and their order, may be quite different, or they may vanish. With five 5f electrons plutonium's real moment is about 1 μB at most, and with six it is zero, so a larger spin here doesn't mean a larger real moment.", "Its two gaps alone don't show whether spin–orbit coupling has inverted the bands.", "The formation energy isn't corrected for spin–orbit coupling.", "With spin–orbit coupling a gap in r²SCAN+U is usually too narrow, unless the bands are inverted, so it needn't be nearer the real one than the gap without.", "r²SCAN+U can choose the wrong magnetic order, or give one to a crystal that really has none."], "caution": "Some of these results are doubtful; see the notes after them.", "values": {"formation_energy_eV_per_atom": -3.401, "energy_above_hull_meV_per_atom": 0, "band_gap_eV": 0.75, "gap_is_direct": false, "least_direct_gap_eV": 0.77, "density_g_per_cm3": 9.56, "volume_Å3_per_atom": 17.9, "magnetic_order": "ferromagnetic", "kind_of_order_is_decided_in_this_method": false, "net_moment_μB_per_formula_unit": 6.0, "band_gap_with_spin_orbit_eV": 0.39, "dimensions_of_bonding": 3, "is_polar": false, "nearest_neighbours_Å": {"U–O": 2.16, "Pu–O": 2.31, "Ra–O": 3.16}, "neighbours": {"Ra": "12 O at 3.16 Å [RaO₁₂ cuboctahedron]", "U": "6 O at 2.16 Å [UO₆ octahedron]", "Pu": "6 O at 2.31 Å [PuO₆ octahedron]", "O": "1 U at 2.16 Å, 1 Pu at 2.31 Å and 4 Ra at 3.16 Å"}, "shortest_distances_of_other_pairs_Å": {"Ra–U": 3.87, "Ra–Pu": 3.87}, "lowest_mixture_of_other_formulas": [{"formula": "RaUO3", "space_group": "Pnma", "share_of_atoms": 0.5, "formation_energy_eV_per_atom": -3.38, "structure_is_by_analogy": true}, {"formula": "RaPuO3", "space_group": "R-3c", "share_of_atoms": 0.5, "formation_energy_eV_per_atom": -3.369, "structure_is_by_analogy": true}], "energy_above_that_mixture_meV_per_atom": -26}, "structure": {"cell": {"a": 8.945}, "sites": [["Ra", "8c", 0.25, 0.25, 0.25], ["U", "4a", 0, 0, 0], ["Pu", "4b", 0.5, 0.5, 0.5], ["O", "24e", 0.2415, 0, 0]], "relaxed_in": "r²SCAN+U (U = 1 eV on uranium)", "before_relaxation": {"source": "a guess, made by putting other elements into another crystal's structure, with its cell estimated from like compounds, by learned potentials and a fit to DFT's volumes", "space_group": "Fm-3m", "cell": {"a": 8.856}, "sites": [["Ra", "8c", 0.25, 0.25, 0.25], ["U", "4a", 0, 0, 0], ["Pu", "4b", 0.5, 0.5, 0.5], ["O", "24e", 0.2431, 0, 0]]}}, "notes_on_the_results": {"notes": ["Another state ties with parallel spins, which are shown by convention.", "Through its 12 O, Ra shares faces with 6 Ra, 4 U and 4 Pu, and corners with 12 Ra. Through its 6 O, U shares faces with 8 Ra, and corners with 6 Pu. Through its 6 O, Pu shares faces with 8 Ra, and corners with 6 U.", "The formation energy is relative to bcc Ra, uranium's fitted energy, distorted δ-Pu (not its usual form, antiferromagnetic in r²SCAN, unlike the real metal) and O₂'s fitted energy.", "The relaxed crystal is itself among the listed phases, one built by analogy with a form of Ba₂PaPuO₆.", "Radium, uranium and plutonium have no stable isotopes, so this crystal is radioactive.", "The magnetic order is undecided, since the lowest states are too close to rank with confidence.", "The gap depends on the order: in r²SCAN+U and on the same k-points, another state, with opposed spins and no net moment, has a gap that is 0.28 eV wider.", "In its magnetic order, a distortion strains the crystal by up to 0.3% and shifts atoms by up to 0.01 Å, which is averaged out in the structure that is given. Before that averaging, Pu has 6 O (4 at 2.30 and 2 at 2.33 Å).", "Occupations of the f shells' natural orbitals, out of 1 for each spin, with U = 1 eV on uranium: U, majority 1.00, 0.29, 0.22 × 2, 0.09 × 3 and minority 0.17 × 3, 0.07 × 3, 0.00. These 5f orbitals are found without spin–orbit coupling, which would mix them, so the real states are combinations of them.", "The electrons with a U may settle in several states, and this is the lowest that a search found in this cell.", "The band gap is indirect, from W to Γ. Both edges of the gap belong to the majority spin. The least direct gap within one spin lies at Γ. r²SCAN puts the filled 5f levels of plutonium too high and the empty ones too low, so the real gap may be much wider than r²SCAN's, as it was by 1.5 to 2 eV in our tests of three dioxides."]}, "run_times": {"relaxation_and_ground_state": ["r²SCAN+U single point, 12 runs (10 atoms, spin-polarised): from 23 s (3×3×3 k-mesh, light settings) to 2.0 min (6×6×6 k-mesh) on 4 vCPUs (Intel Xeon), summing to 12 min.", "r²SCAN+U single point, 6 runs (spin-polarised): from 21 s (20 atoms, 64 k-points, light settings) to 4.5 min (40 atoms, 64 k-points, light settings) on 16 vCPUs, summing to 12 min.", "r²SCAN+U search for the lowest filling of the orbitals, 3 runs (10 atoms, 16 k-points, spin-polarised, light settings): 25 s to 2.3 min each on 4 vCPUs (Intel Xeon), summing to 4.6 min.", "r²SCAN+U relaxation (10 atoms, 5×5×5 k-mesh, spin-polarised, 7 steps): 4.1 min on 4 vCPUs (Intel Xeon).", "r²SCAN+U relaxation, 9 runs (spin-polarised): from 33 s (10 atoms, 5×5×5 k-mesh, 5 steps) to 27 min (20 atoms, 72 k-points, 10 steps) on 16 vCPUs, summing to 53 min.", "r²SCAN+U single point with band energies (10 atoms, 6×6×6 k-mesh, bands at 71 k-points, spin-polarised): 34 s on 16 vCPUs (Intel Xeon).", "r²SCAN+U single point with band energies, 2 runs (10 atoms, spin-polarised): 81 s (75 k-points, bands at 14 k-points) and 2.5 min (6×6×6 k-mesh, bands at 24 k-points) on 4 vCPUs (Intel Xeon).", "r²SCAN+U+SOC single point with band energies, 2 runs (10 atoms, 75 k-points): 49 s (bands at 14 k-points) and 82 s (with a search for the band edges over many further k-points) on 16 vCPUs (AMD EPYC).", "Together these used 20 vCPU-hours."]}}